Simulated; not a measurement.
{"property": "capture of carriers at a defect's level", "host": "α-quartz SiO₂", "formula": "SiO2", "space_group": "P3_221", "defect": "F on a site of O next to a vacancy of Si", "symbol": "F_O–v_Si", "level": "(-2/-3)", "method": "Every value is calculated by DFT, and not measured, in our plane-wave PAW DFT code. Each is under its method's name: the screened hybrid HSE06; DD-r²SCAN, which is r²SCAN with a share of 1/ε∞ = 0.417 of unscreened exact exchange; the middle-range hybrid HISS; or plain r²SCAN, whose gap is too narrow. The cell has 144 sites, on r²SCAN's lattice, with one mean-value k-point and smooth cutoffs centred on 510 eV (HSE06 and HISS) and 570 eV (DD-r²SCAN and r²SCAN). Each charge's start came from a search of many sites, shapes and spins in r²SCAN and HSE06, on an earlier build. HSE06 relaxed those starts. To find two states that a downhill path joins, one charge's structure is then given the other charge and relaxed. Each method relaxed both states at those spins, and followed each along the line through the minima, with closed shells kept unpolarised. Lower electronic states were searched for at both minima's structures, and not at the other points. The points take a looser SCF tolerance than the default, which moved a test's energy by under 0.2 meV. Where the carrier leaves its orbital on the defect, the difference of the two curves is extended as a straight line. Levels have Kumagai and Oba's correction (Phys. Rev. B 89, 195205), and count from that method's own band edges. The ions beyond the cell are added, as a second vibration that a point charge displaces, to the relaxation energies, Huang–Rhys factors, light, barriers and cross-sections. Cross-sections follow Alkauskas, Yan and Van de Walle (Phys. Rev. B 90, 075202), on each method's anharmonic curves. All take HSE06's electron–phonon coupling with the bands within 26 meV of the edge, uncorrected for the cell's charge, and a point charge's Sommerfeld factor at HSE06's harmonic mean mass. That analysis is by our own code. There is no spin–orbit coupling, dispersion term, vibrational entropy or narrowing of the gap by vibrations.", "lab_check": {"result": "This kind missed most of the marks that were set before it was compared with measurements. Only its levels passed. The figures are HSE06's, mostly for Si, Ge and GaN, and no gate oxide or silicon nitride was checked.", "levels": "Passed in HSE06 and DD-r²SCAN, and missed in the other two. 55 of 57 were found, and missed by 0.13 eV on average (10% of the gap), and by up to 0.67. DD-r²SCAN's missed by 0.13, HISS's by 0.18 and r²SCAN's by 0.28. Differences within a host missed by 0.14 eV, which is 90% of their mean size, though those over 0.2 eV had the right sign in 93% of pairs. The only three in oxides (Ga₂O₃ and ZnO) were all about 0.4 eV too shallow (34 to 71% of their depth). HSE06's gaps of GaN and AlN are 8% too narrow, and the other hybrids' 5 to 16% too wide. Oxides' gaps may be further off.", "relaxation_energies": "Missed. 20 were too large by 0.17 eV on average (53% of the measured mean), as an offset and not a factor, and the other hybrids' were larger still. In GaN about 0.07 eV of that comes from how the measured ones are defined. Changes within a host were good to 28%, and those over 0.1 eV had the right sign in 96% of pairs. Ten phonon energies were 37% too low, largely as they leave out the ions beyond the cell.", "light": "Missed. All 16 energies were too low, by 0.45 eV on average (17%; DD-r²SCAN's missed by 12% and HISS's by 11%) and by up to 1.3 in ZnO, though changes over 0.2 eV within a host all had the right sign. Ten widths in GaN were within 11% on average, but their order was unreliable.", "cross_sections": "Missed badly. 30 of 44 got a value. The 16 that release under three times their relaxation energy were off by a median factor of 10, and by up to 10⁵. The other 14 were off by a median factor of about 6,000, and by up to 10¹⁰ or more, nearly all too low, as were all 7 at attractive centres.", "barriers": "Missed. The cross-sections' own had a value for only 11, which missed by 0.02 eV on average, or as much as their size. Of the 16 classical barriers on the curves, 8 were under 0.1 eV, and the rest were 0.12 to 2.3 eV. So a high barrier or a small cross-section here doesn't show that the real capture is slow."}, "known_error": "A random sample, of 69 levels of 25 defects, was repeated in HSE06 in a cell about twice as large, at one k-point. In gaps over 2 eV the levels moved by 0.3% of the gap on average, the relaxation energies by 1.5% of their mean and the barriers by 5% of theirs. In narrower gaps those were 1.3%, 7% and 27%, the last mostly in a few cases. Cross-sections typically moved under twofold, but at worst by over 10⁵ (in Ge). By the later, fuller set of those repeats, about one in nine distances between the minima, and one in seven Huang–Rhys factors, moved by 10% or more. Searching 26 crossings in all coordinates changed their barriers by about 20% of their mean, and lowered 5 by over 0.1 eV. In a small cell, VASP's HSE06 repeated 172 sums of the two relaxation energies to 0.3% of their mean in the wider gaps, and to 0.5% in the narrower. In one more it ended in another electronic state, and was 55% higher. A barrier that rests on an extended curve is rough. Searching 61 defects again, with three times the random moves, found a lower state at 7 of their 183 stable charges (4%).", "definitions": "Q is the mass-weighted distance along the straight line from the higher charge's minimum (x = 0) to the lower's (x = 1). A charge's relaxation energy is its energy at the other's structure above its own minimum. Its phonon energy is from the cell's curvature along Q about that minimum, and its Huang–Rhys factor counts the phonons in its relaxation. A barrier on the curves is the least classical energy at which the two states meet, with the carrier at its band's edge. Tunnelling or a crossing off the line can make a real activation energy far lower, and a repulsive centre's field adds to it. Marcus's is (released − λ)²/4λ, for the mean relaxation energy λ, where the two are within twofold. A capture is inverted if it releases more than the final charge's relaxation energy. Light's energies are vertical ones, between the level and that band's edge. They're given where they lie in the gap and both charges keep the carrier on the defect, and don't show that it glows. A width is at half height, for a Gaussian. It takes one vibration along the line for all those in the cell, and so is narrower than they would give wherever soft and stiff ones both take part. A cross-section is for direct capture by many phonons alone, into one final structure, and is the coefficient over √(3kT/m), with the density-of-states mass. It leaves out capture through excited or hydrogen-like states, other vibrations, Auger capture and light, so a real one can be far larger. The carrier is taken to be in its band, though many oxides trap holes by themselves. A host's atom between the sites, with an empty site beside it, has sometimes just swung aside by about 1 Å, with its bonds whole. A small v is a vacancy.", "notes_with_values_in_HSE06_unless_they_name_another_method": ["Some of these results are doubtful; see the notes after them."], "band_gap_eV": {"HSE06": 7.82, "DD-r²SCAN": 10.58, "HISS": 8.97, "r²SCAN": 6.61}, "level_above_valence_band_eV": {"HSE06": 5.4, "DD-r²SCAN": 7.28, "HISS": 6.09, "r²SCAN": 4.57}, "distance_between_the_minima_u½Å": {"HSE06": 6.66, "DD-r²SCAN": 6.76, "HISS": 7.11, "r²SCAN": 6.07}, "longest_move_of_an_atom_Å": {"HSE06": 0.65, "DD-r²SCAN": 0.72, "HISS": 0.71, "r²SCAN": 0.62}, "part_of_each_relaxation_energy_from_ions_beyond_the_cell_eV": 0.33, "states": [{"charge": -2, "net_spin_μB": 1, "structure_in_HSE06": "One O lies between the sites, with 2 Si at 1.60 to 1.81 Å. One F lies on a 2-fold site of O, with 1 Si at 1.56 Å. A 2-fold site of O is empty, 1.46 Å from the O and 2.86 Å from the F. A 4-fold site of Si is empty, 2.87 Å from the O and 1.84 Å from the F. The two empty sites are 1.61 Å apart. Those two atoms are 3.49 Å apart. Of the host's other atoms, these have drawn together: Si–Si from 3.06 to 2.48 Å.", "relaxation_energy_eV": {"HSE06": 1.38, "DD-r²SCAN": 1.67, "HISS": 1.62, "r²SCAN": 1.21}, "phonon_energy_meV": {"HSE06": 21, "DD-r²SCAN": 20, "HISS": 20, "r²SCAN": 20}, "Huang_Rhys_factor": {"HSE06": 52.0, "DD-r²SCAN": 71.0, "HISS": 68.0, "r²SCAN": 47.0}}, {"charge": -3, "net_spin_μB": 0, "structure_in_HSE06": "One O lies between the sites, with 2 Si at 1.60 to 1.81 Å. One F lies on a 2-fold site of O, with 1 Si at 1.55 Å. A 2-fold site of O is empty, 1.47 Å from the O and 2.69 Å from the F. A 4-fold site of Si is empty, 2.84 Å from the O and 1.66 Å from the F. The two empty sites are 1.61 Å apart. Those two atoms are 3.29 Å apart. Of the host's other atoms, these have drawn together: Si–Si from 3.06 to 2.48 Å.", "relaxation_energy_eV": {"HSE06": 1.92, "DD-r²SCAN": 1.86, "HISS": 1.96, "r²SCAN": 1.7}, "phonon_energy_meV": {"HSE06": 16, "DD-r²SCAN": 18, "HISS": 17, "r²SCAN": 16}, "Huang_Rhys_factor": {"HSE06": 100.0, "DD-r²SCAN": 88.0, "HISS": 100.0, "r²SCAN": 87.0}}], "electron_capture": {"reaction": "F_O–v_Si(-2) + e⁻ → F_O–v_Si(-3)", "centre": "repulsive", "energy_released_eV": {"HSE06": 2.42, "DD-r²SCAN": 3.3, "HISS": 2.88, "r²SCAN": 2.04}, "barrier_on_the_curves_eV": {"HSE06": 0.03, "r²SCAN": 0.01}, "Marcus's_barrier_eV": {"HSE06": 0.09, "DD-r²SCAN": 0.34, "HISS": 0.17, "r²SCAN": 0.06}, "emitted_light_eV": {"HSE06": 0.5, "DD-r²SCAN": 1.45, "HISS": 0.93, "r²SCAN": 0.34}, "its_width_at_0_K_eV": {"DD-r²SCAN": 0.61, "HISS": 0.63}, "absorbed_light_that_frees_the_carrier_eV": {"HSE06": 3.8, "DD-r²SCAN": 4.97, "HISS": 4.5, "r²SCAN": 3.25}, "doubts_on_the_cross_section": "A point charge overstates the repulsion of so heavy or weakly screened a carrier.", "direct_multiphonon_cross_section_at_300_K_cm²": {"HSE06": 6.5e-24, "HISS": "under 1e-24", "r²SCAN": 8.6e-24}, "in_HSE06": {"coupling_eV_per_u½Å": 0.0049, "coupling_taken_at": "F_O–v_Si(-3)", "Sommerfeld_factor_at_300_K": 1.3e-08, "coefficient_at_300_K_cm³_per_s": 1.1e-16, "cross_section_cm²": {"150 K": "under 1e-24", "450 K": 9e-23}, "its_activation_energy_near_300_K_eV": 0.18}}, "hole_capture": {"reaction": "F_O–v_Si(-3) + h⁺ → F_O–v_Si(-2)", "centre": "attractive", "energy_released_eV": {"HSE06": 5.4, "DD-r²SCAN": 7.28, "HISS": 6.09, "r²SCAN": 4.57}, "barrier_rests_on_an_extended_curve_in": "HSE06, DD-r²SCAN, HISS and r²SCAN", "barrier_on_the_curves_eV": {"HSE06": "over 2.5", "DD-r²SCAN": "over 2.5", "HISS": "over 2.5", "r²SCAN": "over 2.5"}, "Marcus's_barrier_eV": {"HSE06": 2.13, "DD-r²SCAN": "over 2.5", "HISS": "over 2.5", "r²SCAN": 1.66}, "emitted_light_eV": {"HSE06": 4.02, "DD-r²SCAN": 5.61, "HISS": 4.47, "r²SCAN": 3.36}, "its_width_at_0_K_eV": {"HSE06": 0.52, "DD-r²SCAN": 0.56, "HISS": 0.53, "r²SCAN": 0.52}, "absorbed_light_that_frees_the_carrier_eV": {"HSE06": 7.32, "DD-r²SCAN": 9.13, "HISS": 8.05, "r²SCAN": 6.27}, "doubts_on_the_cross_section": "In HSE06 the capture releases over three times its relaxation energy, where one vibration gives far too little, and other routes usually take over. An attractive centre often captures much faster through its hydrogen-like states.", "direct_multiphonon_cross_section_at_300_K_cm²": {"HSE06": "under 1e-24", "HISS": "under 1e-24", "r²SCAN": "under 1e-24"}, "in_HSE06": {"coupling_eV_per_u½Å": 0.0097, "coupling_taken_at": "F_O–v_Si(-2)", "Sommerfeld_factor_at_300_K": 190.0}}, "agreement_between_methods": {"the_level_lies": {"in the gap's upper half": "HSE06, DD-r²SCAN, HISS and r²SCAN"}, "the_lower_barrier_on_the_curves_is": {"the electron's": "HSE06, DD-r²SCAN, HISS and r²SCAN"}, "the_electron's_capture_is": {"inverted": "HSE06, DD-r²SCAN, HISS and r²SCAN"}, "the_hole's_capture_is": {"inverted": "HSE06, DD-r²SCAN, HISS and r²SCAN"}, "range_of_λ_among_the_hybrids_as_percent_of_its_mean": 8}, "atoms_in_HSE06": {"orbital_that_takes_the_carrier": "By Löwdin's projections at x = 0.5 and one k-point, which can make like atoms differ, it has 56% on O2 (mostly p) and 32% on O3 (mostly p), and 1% on the half of the atoms that is furthest from the defect.", "bonds_and_near_distances_that_change_most_Å_from_-2_to_-3": ["O2–O3 2.298 → 3.414", "O2–F1 2.693 → 2.917", "O1–F1 3.488 → 3.288", "O2–Si5 1.598 → 1.528", "Si5–O5 1.622 → 1.675", "O7–Si5 1.633 → 1.676", "Si4–O3 1.571 → 1.528", "O8–Si6 1.608 → 1.574", "Si4–O4 1.635 → 1.663"], "shortest_distances_between_a_vacancy's_neighbours_Å": ["O–F 2.69 → 2.92 (2.64 in the perfect crystal)", "O–O 2.30 → 3.41 (2.65 in the perfect crystal)", "O–F 3.09 → 3.16 (2.62 in the perfect crystal)", "O–F 3.49 → 3.29 (2.65 in the perfect crystal)", "O–O 3.94 → 3.91 (2.62 in the perfect crystal)", "O–O 3.88 → 4.00 (2.62 in the perfect crystal)"], "columns": "atom | place at x = 0, in Å from the defect's middle | move to x = 1, in Å | moments at x = 0 and 1, in μB | Bader charges likewise", "nearest_atoms": ["F1 | -0.34 1.40 -1.25 | 0.09 -0.09 0.13 | 0.00 0.00 | -0.86 -0.86", "O1 | -0.66 -1.66 0.39 | -0.05 0.05 -0.08 | 0.00 0.00 | -1.64 -1.64", "O2 | 0.87 1.84 1.12 | -0.39 0.14 0.51 | 0.61 0.00 | -1.08 -1.60", "Si1 | -1.78 1.06 -1.74 | 0.10 0.00 0.06 | 0.00 0.00 | 3.36 3.36", "Si2 | -1.01 -1.47 1.94 | 0.06 0.04 -0.06 | 0.00 0.00 | 3.31 3.31", "O3 | 2.45 0.72 -0.12 | 0.19 -0.45 -0.27 | 0.30 0.00 | -1.35 -1.60", "Si3 | -1.64 -3.18 0.25 | 0.01 0.00 0.00 | 0.00 0.00 | 3.33 3.33", "Si4 | 3.18 1.08 -1.46 | 0.12 -0.11 -0.12 | 0.03 0.00 | 3.30 3.29", "Si5 | 1.79 2.96 1.79 | -0.22 0.05 0.12 | 0.03 0.00 | 3.32 3.29", "O4 | 2.70 2.42 -2.26 | 0.03 -0.04 0.02 | 0.00 0.00 | -1.68 -1.68", "O5 | 2.77 3.72 0.74 | -0.19 -0.09 -0.01 | 0.00 0.00 | -1.68 -1.68", "O6 | 3.18 -0.09 -2.65 | 0.23 0.15 -0.34 | 0.01 0.00 | -1.68 -1.68", "O7 | 2.75 2.43 3.00 | -0.06 0.11 0.07 | 0.00 0.00 | -1.68 -1.68", "O8 | 0.83 4.08 2.50 | 0.14 0.34 0.03 | 0.01 0.00 | -1.68 -1.69", "Si6 | 0.77 5.28 3.57 | 0.02 0.20 0.10 | 0.00 0.00 | 3.35 3.34"]}, "curves_in_HSE06": {"columns": "x | Q in u½Å | the cell's energy in eV above its own minimum, of F_O–v_Si(-2) | of F_O–v_Si(-3). Brackets mark a point that the curve leaves out, as one charge's electrons are changing their state there or before it, and a dash one that wasn't obtained.", "points": ["-0.68 | -4.52 | 2.661 | (7.577)", "-0.55 | -3.69 | 1.470 | (6.084)", "-0.41 | -2.74 | 0.653 | 4.425", "-0.28 | -1.89 | 0.259 | 3.243", "0.00 | 0.00 | 0.000 | 1.587", "0.17 | 1.11 | 0.052 | 1.009", "0.33 | 2.22 | 0.180 | 0.607", "0.50 | 3.33 | 0.354 | 0.328", "0.67 | 4.44 | 0.559 | 0.143", "0.83 | 5.55 | 0.791 | 0.036", "1.00 | 6.66 | 1.051 | 0.000", "1.33 | 8.86 | 1.675 | 0.153", "1.64 | 10.94 | (2.478) | 0.639", "1.92 | 12.78 | – | 1.441", "2.18 | 14.56 | – | 2.639"]}, "host_crystal": {"primitive_cell_Å": ["4.9192 0.0000 0.0000", "-2.4596 4.2602 0.0000", "0.0000 0.0000 5.4160"], "supercell_matrix": [[-2, 1, 0], [-2, -3, 0], [2, 1, 2]], "nearest_image_Å": 13, "means_over_directions_in_r²SCAN": {"optical_permittivity": 2.4, "static_permittivity": 4.5, "mean_longitudinal_optical_phonon_meV": 124}, "masses_of_one_band_and_valley_in_HSE06": {"electron": {"density_of_states": 0.49, "harmonic_mean": 0.49}, "hole": {"density_of_states": 4.2, "harmonic_mean": 3.0}}}, "notes_on_the_results": {"notes_with_values_in_HSE06_unless_they_name_another_method": ["This F_O–v_Si(-3) lies 0.55 eV above the lowest that was found at that charge, and so is metastable. The level between the two charges' lowest states is at 4.85 eV from the valence band's edge.", "In HSE06, DD-r²SCAN, HISS and r²SCAN the charge correction of F_O–v_Si(-3) is large or fits poorly, so the level is less sure.", "In HSE06, DD-r²SCAN, HISS and r²SCAN an atom moves by over 0.6 Å, so one straight vibration describes the change only roughly.", "In DD-r²SCAN an atom ended over 0.25 Å from its start, so the values are for another structure than HSE06's.", "A level that involves a strongly relaxed state can depend on the cell. "]}, "run_times": ["HSE06 relaxation and search for lower electronic states in our DFT code, 4 runs (143 atoms): 17 to 43 s each on one H100.", "HSE06 in our DFT code: both charges' relaxations, the points of both curves, and the searches for lower electronic states (143 atoms): 148 s on one H100.", "HSE06 relaxation of the perfect supercell, and band edges in the primitive cell, in our DFT code (144 atoms): 15 s on one H200.", "HSE06 electron–phonon couplings with the band edges in our DFT code (143 atoms): 110 s on one H100.", "DD-r²SCAN in our DFT code: both charges' relaxations, the points of both curves, and the searches for lower electronic states (143 atoms): 309 s on one H100.", "DD-r²SCAN relaxation of the perfect supercell, and band edges in the primitive cell, in our DFT code (144 atoms): 16 s on one H200.", "HISS in our DFT code: both charges' relaxations, the points of both curves, and the searches for lower electronic states (143 atoms): 267 s on one H100.", "HISS relaxation of the perfect supercell, and band edges in the primitive cell, in our DFT code (144 atoms): 24 s on one H200.", "r²SCAN in our DFT code: both charges' relaxations, the points of both curves, and the searches for lower electronic states (143 atoms): 626 s on 32 vCPUs (Intel Xeon 6975P-C).", "r²SCAN relaxation of the perfect supercell, and band edges in the primitive cell, in our DFT code (144 atoms): 10 s on 32 vCPUs (AMD EPYC)."]}